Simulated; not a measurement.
{"formula": "RbLiMoO4", "space_group": "Cc", "property": "point defect", "of": {"defect": "Nb on Mo's site"}, "method": {"name": "r²SCAN supercell at one k-point, searched from several starting structures in PBEsol, corrected for its size, and set against HSE06's band edges", "program": "VASP 6.6.1, with our DFT code for the band edges and the permittivity, and pydefect 0.10.1 for the correction", "known_error": "Twenty-four acceptors' levels were 0.26 eV from measured ones on average, and mostly too deep; formation energies were 0.5 eV off for Schottky and Frenkel pairs, nearly all in halides, and a like calculation of neutral oxygen vacancies was 0.8 eV off."}, "notes": ["Charges from +1 to −1 were calculated, in a supercell of 56 atoms whose images lie 11.2 Å apart. There, at one mean-value k-point, away from Γ, VASP relaxed ten defect structures with PBEsol, and then, with r²SCAN, the best at each charge that the defect held. A relaxation stops, often at its first step in the second functional, once it is predicted to gain under 4 meV more in the first or 8 meV in the second, and that gain is counted. One that runs out of steps may have up to 50 meV left. The size correction (after Kumagai and Oba) uses a static permittivity of 4.9 to 5.7 by axis.", "Each charge's spin was chosen at a k-point that splits degenerate levels, and in PBEsol unless another came close there, so a higher one may be the true one. Only the nearest neighbours are listed, so longer bonds may be left out.", "The remaining notes are on the crystal's structure and ground state.", "In a wide-gap oxide of Ti, V, Nb, Ta, Mo or W, the gap in r²SCAN is typically 0 to 15% below the measured edge of absorption, by our tests."], "caution": "Some of these results are doubtful; see the notes after them.", "structure": {"cell": {"a": 9.717, "b": 5.668, "c": 10.034, "beta": 111.07}, "sites": [["Rb", "4a", 0, 0.2187, 0], ["Li", "4a", 0.1194, 0.2407, 0.3708], ["Mo", "4a", 0.2444, 0.2499, 0.7468], ["O", "4a", 0.1152, 0.0594, 0.7783], ["O", "4a", 0.2022, 0.4546, 0.2739], ["O", "4a", 0.236, 0.2118, 0.5693], ["O", "4a", 0.4243, 0.1851, 0.8661]], "relaxed_in": "r²SCAN", "starting_structure": "a calculated one from the Materials Project"}, "values": {"stable_charges": null, "transition_levels": null}, "ground_state": {"method": "r²SCAN", "program": "our DFT code", "energy_above_hull_meV_per_atom": 0, "magnetic_order": "none"}, "notes_on_the_results": {"notes": ["The band edges are HSE06's, by our DFT code, 6.1 eV apart. Aligned by the mean electrostatic potential, HSE06's valence-band top lies 0.71 eV below r²SCAN's, and its conduction-band bottom 0.38 eV above r²SCAN's, whose gap is 5.04 eV with the supercell's settings. Unless it is said below, a deep level stays put while those edges move, so its depth changes by that edge's shift.", "The defect's levels aren't settled, since at a charge of +1 the whole cell rearranged. Started from the same rearrangement, the perfect supercell gains nothing that matters in PBEsol, so the rearrangement is the defect's own, and reaches too far for this cell.", "The study goes on without counting those runs of the defect, so none of the numbers below is settled. As the Fermi level rises through the gap, the defect's charge goes from +1 to 0, then −1. (+1/0) lies 0.51 eV above the valence-band top and 5.63 eV below the conduction-band bottom. (0/−1) lies 1.93 eV above the valence-band top and 4.21 eV below the conduction-band bottom. A missing state could only deepen the acceptor level.", "At a charge of −1, it has 4 O at 1.87 Å, where Mo had 4 O at 1.77 Å. At a charge of 0, with one unpaired electron and 64% of the atoms' spin on two O, it has 4 O at 1.84 to 1.93 Å, where Mo had 4 O at 1.77 Å. At a charge of +1, with two unpaired electrons and 70% of the atoms' spin on four O and one Nb, it has 4 O at 1.86 to 1.90 Å, where Mo had 4 O at 1.77 Å.", "Formation energy, not settled: 2.18 eV with the Fermi level in mid-gap (2.81 eV at the valence-band top and −0.89 eV at the conduction-band bottom), under the conditions of growth that favour the defect most, with chemical potentials, counted from the elements at 0 K, of −7.71 eV for Nb and −6.10 eV for Mo, in equilibrium with O₂ gas at 1000 K and 1 bar, solid Rb₂MoO₄ from the Materials Project, solid Li₃NbO₄ from the Materials Project and solid LiNbO₃ from the Materials Project. Where the energy is below zero, the defect would form until it had moved the Fermi level.", "At a charge of 0 the defect can capture an electron from the conduction-band bottom, which frees 4.21 eV. Its luminescence isn't settled, since its levels aren't, so these numbers are only for information. The atoms then move, by 3.2 amu^½ Å in mass-weighted distance, and give 0.76 eV to phonons, so the emission peaks at 3.45 eV. Of that relaxation, 0.40 eV is the correction for the cell's size, mostly for the ions' polarisation beyond it. The motion and its forces are only those within the cell. By the forces that set off that motion, the phonons' mean energy is 60 meV, and so the Huang–Rhys factor is 13. That makes the band 0.50 eV wide at half its height in the cold, and 0.55 eV at 300 K. The two states' parabolas cross 3.9 eV up, which is the classical barrier to capture without light. Any error in HSE06's gap passes into these energies.", "At a charge of +1 at least one starting structure didn't settle, or rearranged the whole cell, and is left out. Where Nb has a partly filled d or f shell, its levels are less sure, since r²SCAN misplaces such a shell. (+1/0) lies inside r²SCAN's own valence band, and is in the gap only if it really stays put while that edge moves to HSE06's.", "These further numbers aren't settled. Another state at a charge of +1 isn't counted, since the whole cell rearranged. If it is counted, then by r²SCAN's own states, at +1, 0 and −1, (+1/0) lies 1.84 eV above the valence-band top."]}, "run_times": {"this_property": ["Our DFT code, r²SCAN single point (14 atoms, 32 k-points): 12 s on 4 vCPUs (Intel Xeon).", "Our DFT code, HSE06 single point with band energies (14 atoms, 24 k-points, bands at 2 k-points): 59 s on 16 vCPUs (Intel Xeon).", "Our DFT code, r²SCAN single point with band energies (14 atoms, 75 k-points, bands at 4 k-points): 20 s on 4 vCPUs (Intel Xeon).", "Our DFT code, r²SCAN DFPT Γ-point phonons, permittivity and Born charges with their ground state (14 atoms, 32 k-points, further k-points of its own for the field's response): 32 s on 16 vCPUs (AMD EPYC).", "pydefect, finite-size charge corrections, 12 runs: 2 to 3 s each on 4 vCPUs (AMD EPYC), summing to 25 s.", "Its runs, timed or not, include those on the perfect crystal, and any on an element, but not those behind its hull of competing phases."]}}